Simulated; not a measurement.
{"formula": "BaMg2Ti2O7", "space_group": "Imm2", "property": "infrared spectrum", "method": {"name": "r²SCAN, from the harmonic vibrations at Γ and the Born charges", "program": "dft", "known_error": "In our tests of r²SCAN on 200 measured infrared and Raman lines of 41 crystals, half of the frequencies were within 1.6% and nine in ten within 7%, soft ones worst, but no intensity was compared with a measurement."}, "notes": ["By symmetry, the optical modes are 5A2, seen in Raman spectra alone; and 11A1 + 6B1 + 11B2, seen in both Raman and infrared spectra.", "Only a few kinds of bond are examined in naming a mode's motion, so it may also stretch others.", "The lines are at their harmonic, transverse frequencies, and a negative one is imaginary. Stability away from Γ wasn't calculated. Intensities are areas, averaged over directions and for a mole of the formula as it's written. A relative one has the largest as 100, and is null where symmetry forbids the line. Brackets give the direction of the field that is absorbed. Only the main shares of the kinetic energy are given.", "The remaining notes are on the crystal's structure and ground state.", "The gap in r²SCAN is typically 20 to 30% too narrow, by our tests."], "caution": "Some of these results are doubtful; see the notes after them.", "values": {"infrared_active_lines": 28, "strongest_line_cm-1": null, "as_calculated_for_the_unstable_structure": {"strongest_line_cm-1": null, "its_intensity_km_per_mol": null, "total_intensity_km_per_mol": 15736, "highest_polar_longitudinal_frequency_cm-1": 783, "lines": [{"frequency_cm-1": -156, "symmetry": "B1 (∥ a)", "relative_intensity": 100, "raman_active": true, "kinetic_energy": "Ti 54%, O 40%", "motion": "stretches Ti–O"}, {"frequency_cm-1": -123, "symmetry": "A2", "relative_intensity": null, "raman_active": true, "kinetic_energy": "Ti 88%", "motion": "stretches Ti–O"}, {"frequency_cm-1": 130, "symmetry": "A1 (∥ c)", "relative_intensity": 2, "raman_active": true, "kinetic_energy": "Ba 61%, Mg 17%, O 16%"}, {"frequency_cm-1": 139, "symmetry": "B1 (∥ a)", "relative_intensity": 0, "raman_active": true, "kinetic_energy": "Ba 64%, Ti 15%"}, {"frequency_cm-1": 146, "symmetry": "B2 (∥ b)", "relative_intensity": 1, "raman_active": true, "kinetic_energy": "Ba 63%, O 18%"}, {"frequency_cm-1": 179, "symmetry": "B2 (∥ b)", "relative_intensity": 0, "raman_active": true, "kinetic_energy": "Ti 58%, O 40%"}, {"frequency_cm-1": 206, "symmetry": "A1 (∥ c)", "relative_intensity": 0, "raman_active": true, "kinetic_energy": "Mg 60%, O 19%, Ti 17%"}, {"frequency_cm-1": 218, "symmetry": "A2", "relative_intensity": null, "raman_active": true, "kinetic_energy": "O 91%"}, {"frequency_cm-1": 257, "symmetry": "A1 (∥ c)", "relative_intensity": 4, "raman_active": true, "kinetic_energy": "Mg 70%, O 24%"}, {"frequency_cm-1": 258, "symmetry": "B1 (∥ a)", "relative_intensity": 18, "raman_active": true, "kinetic_energy": "O 60%, Mg 37%"}, {"frequency_cm-1": 268, "symmetry": "A1 (∥ c)", "relative_intensity": 1, "raman_active": true, "kinetic_energy": "O 58%, Ti 37%"}, {"frequency_cm-1": 307, "symmetry": "B2 (∥ b)", "relative_intensity": 51, "raman_active": true, "kinetic_energy": "Mg 52%, O 47%"}, {"frequency_cm-1": 309, "symmetry": "B1 (∥ a)", "relative_intensity": 0, "raman_active": true, "kinetic_energy": "O 99%"}, {"frequency_cm-1": 309, "symmetry": "A1 (∥ c)", "relative_intensity": 0, "raman_active": true, "kinetic_energy": "O 88%"}, {"frequency_cm-1": 330, "symmetry": "B2 (∥ b)", "relative_intensity": 1, "raman_active": true, "kinetic_energy": "O 69%, Mg 17%"}, {"frequency_cm-1": 338, "symmetry": "B2 (∥ b)", "relative_intensity": 0, "raman_active": true, "kinetic_energy": "O 90%"}, {"frequency_cm-1": 344, "symmetry": "A1 (∥ c)", "relative_intensity": 1, "raman_active": true, "kinetic_energy": "O 89%"}, {"frequency_cm-1": 355, "symmetry": "A2", "relative_intensity": null, "raman_active": true, "kinetic_energy": "O 60%, Mg 39%"}, {"frequency_cm-1": 368, "symmetry": "A1 (∥ c)", "relative_intensity": 17, "raman_active": true, "kinetic_energy": "O 63%, Ti 31%"}, {"frequency_cm-1": 384, "symmetry": "B2 (∥ b)", "relative_intensity": 26, "raman_active": true, "kinetic_energy": "Ti 53%, Mg 26%, O 21%"}, {"frequency_cm-1": 410, "symmetry": "B2 (∥ b)", "relative_intensity": 4, "raman_active": true, "kinetic_energy": "Mg 65%, Ti 19%, O 16%"}, {"frequency_cm-1": 423, "symmetry": "A1 (∥ c)", "relative_intensity": 23, "raman_active": true, "kinetic_energy": "O 72%, Mg 24%"}, {"frequency_cm-1": 444, "symmetry": "B1 (∥ a)", "relative_intensity": 14, "raman_active": true, "kinetic_energy": "O 89%", "motion": "stretches Ti–O"}, {"frequency_cm-1": 458, "symmetry": "A2", "relative_intensity": null, "raman_active": true, "kinetic_energy": "O 53%, Mg 44%"}, {"frequency_cm-1": 484, "symmetry": "B2 (∥ b)", "relative_intensity": 2, "raman_active": true, "kinetic_energy": "O 89%"}, {"frequency_cm-1": 490, "symmetry": "A1 (∥ c)", "relative_intensity": 9, "raman_active": true, "kinetic_energy": "O 89%"}, {"frequency_cm-1": 535, "symmetry": "B2 (∥ b)", "relative_intensity": 17, "raman_active": true, "kinetic_energy": "O 98%", "motion": "stretches Ti–O"}, {"frequency_cm-1": 568, "symmetry": "B1 (∥ a)", "relative_intensity": 4, "raman_active": true, "kinetic_energy": "O 74%, Mg 26%"}, {"frequency_cm-1": 580, "symmetry": "A1 (∥ c)", "relative_intensity": 28, "raman_active": true, "kinetic_energy": "O 83%, Ti 17%", "motion": "stretches Ti–O"}, {"frequency_cm-1": 587, "symmetry": "B2 (∥ b)", "relative_intensity": 0, "raman_active": true, "kinetic_energy": "O 90%", "motion": "stretches Ti–O"}, {"frequency_cm-1": 607, "symmetry": "A2", "relative_intensity": null, "raman_active": true, "kinetic_energy": "O 84%, Mg 16%"}, {"frequency_cm-1": 637, "symmetry": "A1 (∥ c)", "relative_intensity": 4, "raman_active": true, "kinetic_energy": "O 69%, Ti 31%", "motion": "stretches Ti–O"}, {"frequency_cm-1": 714, "symmetry": "B2 (∥ b)", "relative_intensity": 1, "raman_active": true, "kinetic_energy": "O 94%", "motion": "stretches Ti–O"}]}}, "structure": {"cell": {"a": 3.991, "b": 16.661, "c": 4.143}, "sites": [["Ba", "2a", 0, 0, 0], ["Mg", "4d", 0, 0.25, 0.4732], ["Ti", "4d", 0, 0.3839, 0.0185], ["O", "2b", 0, 0.5, 0.9703], ["O", "4d", 0, 0.1206, 0.473], ["O", "4d", 0, 0.2671, 0.9686], ["O", "4d", 0, 0.3793, 0.4537]], "relaxed_in": "r²SCAN", "starting_structure": "a calculated one from the Alexandria database"}, "ground_state": {"method": "r²SCAN", "program": "dft", "energy_above_hull_meV_per_atom": 28, "magnetic_order": "none"}, "notes_on_the_results": {"notes": ["The mode at 156i cm⁻¹ would give the strongest line if its frequency were real. No line or strength counts as a value, since the structure is unstable.", "The Born charges, as means over directions and each element's atoms, are 2.59 for Ba, 2.09 for Mg, 5.65 for Ti and −2.58 for O. A line's dipole needn't follow from the mean Born charges, since their principal values run from −5.24 to −1.54 for O.", "An imaginary frequency means that in r²SCAN the crystal would distort along that vibration. Moving the atoms along the vibration at 156i cm⁻¹ would lower the space group to Cm."]}, "run_times": {"this_property": ["r²SCAN DFPT Γ-point phonons, permittivity and Born charges with their ground state (12 atoms, 64 k-points, further k-points of its own for the field's response): 30 s on 16 vCPUs (AMD EPYC)."]}}